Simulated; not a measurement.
{"formula": "LiBr", "space_group": "Fm-3m", "property": "relaxed structure and ground state", "method": {"name": "PBEsol", "program": "dft", "in_general": "The crystal is relaxed with density functional theory in a plane-wave PAW code, using PBEsol, a GGA functional, with spin. DFT starts from a learned potential's guess (PET-MAD or PET-OMat) where that lies near the starting structure, and from the starting structure too where the guess goes far. A few collinear magnetic orders are tried wherever a moment survives, and the relaxation keeps the starting symmetry unless such an order lowers it. All this is at 0 K, for perfectly ordered crystals, without zero-point energy, spin–orbit coupling, a Hubbard U or long-range dispersion forces."}, "values": {"volume_Å3_per_atom": 19.82, "density_g_per_cm3": 3.64, "formation_energy_eV_per_atom": -1.558, "band_gap_eV": 4.98, "least_direct_gap_eV": 4.98, "magnetic_order": "none"}, "structure": {"cell": {"a": 5.413}, "sites": [["Li", "4a", 0, 0, 0], ["Br", "4b", 0.5, 0.5, 0.5]], "relaxed_in": "PBEsol", "starting_structure": "a measured one from the Crystallography Open Database", "before_relaxation": {"space_group": "Fm-3m", "cell": {"a": 5.501}, "sites": [["Li", "4a", 0, 0, 0], ["Br", "4b", 0.5, 0.5, 0.5]]}}, "measured": ["Measured at an unlisted temperature: a = 5.501 Å (Wyckoff, Crystal Structures, volume 1, 1963; COD 9008664). The relaxed volume is 4.7% smaller."], "notes_on_the_results": {"notes": ["Relaxed LiBr: space group Fm-3m, 2 atoms in the primitive cell, 19.82 Å³ per atom, 3.64 g/cm³", "Neighbours: Li has 6 Br at 2.71 Å [LiBr₆ octahedron]. Br has 6 Li at 2.71 Å. The shortest Li–Li distance is 3.83 Å.", "Formation energy: −1.558 eV per atom, from bcc Li (space group Im-3m) and solid Br₂ (space group Cmce).", "Magnetism: no moments survive from a start with parallel spins.", "Band gap (PBEsol): 4.98 eV, direct, at Γ. The valence bands are as high at a point near k = (0.18, 0.18, 0), to within 0.01 eV. Here k is in the reciprocal axes of the conventional cell."]}, "run_times": {"this_calculation": ["PBEsol single point, 2 runs (2 atoms): 1 s (6×6×6 k-mesh, spin-polarised) and 1 s (1,024 k-points) on 4 vCPUs (Intel Xeon).", "PBEsol relaxation (2 atoms, 6×6×6 k-mesh, 3 steps): 1 s on 4 vCPUs (Intel Xeon).", "PBEsol single point with band energies, 2 runs (2 atoms, 6×6×6 k-mesh): 1 s (bands at 69 k-points) and 1 s (bands at 9 k-points) on 4 vCPUs (Intel Xeon).", "Together these used 20 vCPU-seconds."]}}